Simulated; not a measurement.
{"formula": "VRuAs", "space_group": "P-62m", "property": "band gap", "method": {"name": "HSE06, without phonons or spin–orbit coupling", "program": "dft", "known_error": "In our tests HSE06 closed several narrow gaps, of up to 0.3 eV, and an optical one of 0.75 eV. A zero can also be false where the real crystal has a lower symmetry."}, "notes": ["The run keeps the crystal's symmetry, so it could miss a gap that needs orbitals or charges to order.", "The remaining notes are on the crystal's structure and ground state.", "A non-collinear magnetic order, of which none was calculated, may be lower.", "r²SCAN can give a metal moments that are too large, or that the real one lacks, and can choose the wrong order.", "r²SCAN's large moments on V made several metals' volumes over 5% too large in our tests."], "caution": "The crystal's structure or ground state is in some doubt; see the notes after the results.", "values": {"band_gap_eV": 0.0}, "structure": {"cell": {"a": 6.341, "c": 3.779}, "sites": [["V", "3f", 0.4114, 0, 0], ["Ru", "3g", 0.7491, 0, 0.5], ["As", "1a", 0, 0, 0], ["As", "2d", "1/3", "2/3", 0.5]], "relaxed_in": "r²SCAN", "starting_structure": "a calculated one from the Open Quantum Materials Database"}, "ground_state": {"method": "r²SCAN", "program": "dft", "energy_above_hull_meV_per_atom": 30, "band_gap_eV": 0.0, "magnetic_order": "antiferromagnetic"}, "notes_on_the_results": {"notes": ["The remaining notes are on the crystal's structure and ground state.", "The crystal lies 30 meV per atom above another structure of this formula, one from OQMD in space group F-43m.", "In its magnetic order, a distortion strains the crystal by up to 0.4% and shifts atoms by up to 0.03 Å, which is averaged out in the structure that is given."]}, "run_times": {"this_property": ["HSE06 single point with band energies (18 atoms, 64 k-points, bands at 7 k-points, spin-polarised): 6.0 min on 16 vCPUs (Intel Xeon).", "HSE06 single point (18 atoms, 64 k-points, spin-polarised): 2.3 min on 16 vCPUs (Intel Xeon).", "Together these used 2.2 vCPU-hours."]}}